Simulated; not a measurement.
{"formula": "K2RhTe3O12", "space_group": "R-3m", "property": "refractive index and optical absorption", "method": {"name": "r²SCAN by independent particles, moved to HSE06's gap, without excitons, local fields, phonons or spin–orbit coupling", "program": "dft", "known_error": "We have no test on magnets, and in our tests on 54 other crystals with direct gaps over 1.2 eV, it missed the refractive index measured below the gap by 3% on average."}, "notes": ["Spin–orbit coupling, which is left out, may change the gap and this spectrum.", "The onsets share the error of HSE06's gap. In our one test on a magnet of a 4d or 5d metal HSE06's gap was about 2 eV wider than the measured one, and in 44 magnetic insulators of 3d metals it missed by 0.7 eV on average.", "The remaining notes are on the crystal's structure and ground state.", "The magnetic orders were compared without spin–orbit coupling, which is strong on Rh, and can change which is lowest.", "r²SCAN can choose the wrong magnetic order, or give one to a crystal that really has none."], "caution": "Some of these results are doubtful; see the notes after them.", "structure": {"cell": {"a": 7.205, "c": 17.073}, "sites": [["K", "6c", 0, 0, 0.3705], ["Rh", "3a", 0, 0, 0], ["Te", "9d", 0.5, 0, 0.5], ["O", "18h", 0.1314, 0.8686, 0.1904], ["O", "18h", 0.1362, 0.8638, 0.9415]], "relaxed_in": "r²SCAN", "starting_structure": "a guess, made by putting other elements into another crystal's structure, and relaxing or resizing it with learned potentials"}, "values": {"refractive_index_at_long_wavelengths": 2.08, "electronic_permittivity": 4.32, "refractive_index_at_589_nm": 1.74, "refractive_index_at_589_nm_by_polarisation": {"across c": 1.86, "along c": 1.53}, "birefringence_at_long_wavelengths": 0.196, "birefringence_at_589_nm": 1.091, "abbe_number": null, "onset_of_direct_absorption_at_1_per_μm_eV": 1.85, "onset_above_band_gap_eV": 0.17, "onset_of_direct_absorption_at_10_per_μm_eV": 1.89, "direct_absorption_at_589_nm_per_μm": 9.0, "efficiency_of_an_ideal_solar_cell_0.5_μm_thick_by_direct_absorption_percent": 20.1}, "ground_state": {"method": "r²SCAN", "program": "dft", "energy_above_hull_meV_per_atom": 0, "magnetic_order": "antiferromagnetic"}, "notes_on_the_results": {"notes": ["Every transition is moved up by 1.46 eV, which makes the least direct gap 1.85 eV, as in HSE06. The band gap in HSE06 is 1.69 eV, and without phonons nothing is absorbed between the two.", "The transition across r²SCAN's least direct gap is weak: its Kane energy 2|p|²/m is 0.02 eV, as a mean over polarisations (0.00 across c and 0.05 along c). No transition at that point up to 3.0 eV higher has a mean Kane energy of 1 eV. But absorption is strong just above that gap, so the transition across the least direct gap doesn't describe the edge.", "Some polarisation reaches 1 per μm at 1.85 eV, and at 2.16 eV all of them do, a spread of 0.31 eV.", "Up to 9 eV, the mean ε₂, smoothed by 0.1 eV, has peaks of 2.4 at 2.0 eV, 1.8 at 2.6 eV, 1.7 at 4.2 eV and 4.2 at 6.3 eV.", "Light of 589 nm lies above the direct gap, so the index there is the real part of a complex one, which we haven't tested and which can change fast with the wavelength. The mean index doesn't rise from 656 nm to 486, where it is 2.68 and 2.43, so it has no Abbe number.", "The mean indices, the absorption, its onsets and the efficiency are from n and k averaged over the three principal polarisations, whose permittivities are the eigenvalues of the complex tensor. The electronic permittivity is the mean of those eigenvalues in the static limit, and so needn't be the mean index squared. At 589 nm the three polarisations have indices of 1.26, 1.63 and 2.33, and coefficients 4πk/λ of 19, 7.5 and 0.32 per μm. The calculated state has less symmetry than the space group, so the principal polarisations aren't those that the space group singles out, and this spectrum is that of one domain. A figure across c is from ε averaged over that plane. The onsets that are given for single polarisations are for linear ones, which needn't be these. Where the polarisations differ much, a real film or powder can be far from their mean, depending on its grains' size and orientation.", "Sunlight (AM1.5G) offers 22.8 mA/cm² above the band gap of 1.69 eV, of which a film 500 nm thick on a mirror, with no reflection at its front, absorbs 15.8 by direct transitions. With only the radiative loss of a perfect absorber with that gap, a film's efficiency would be 20.1%. That is as uncertain as the absorption near the edge.", "The shift exceeds the gap that it corrects, so the strength of the absorption near the edge is uncertain. Where that absorption is strong, the index is uncertain too, even at long wavelengths. In a magnet one shift for all transitions is crude, and those within an ion's own shell, which colour many such crystals, are missing. Its magnetic order, with its orbitals, has less symmetry than the given structure, and so adds to any difference between polarisations. Domains, or warmth, would average that part out. If p, d or f levels of Te form a band edge, spin–orbit coupling mixes them, which can brighten a weak or forbidden transition, though not one that parity forbids, and can shrink the spread between polarisations.", "The order of its spins splits polarisations that the given structure makes alike, so the spread of the onsets is unsure, and the birefringence may owe something to that order.", "HSE06 can hold up moments and open a false gap in a compound of a 4d or 5d metal that is really a metal, as many ruthenates and molybdates are.", "The remaining notes are on the crystal's structure and ground state.", "A distortion to a lower symmetry strains the crystal by up to 0.3% and shifts atoms by up to 0.10 Å, which is averaged out in the structure that is given.", "The ground state's band edges weren't searched for again with spin–orbit coupling, so its gap with that may be too wide.", "Without a U, the gap in r²SCAN of a compound with moments on an open d shell can be several times too narrow."]}, "run_times": {"this_property": ["HSE06 single point with band energies (36 atoms, 15 k-points, bands at 6 k-points, spin-polarised): 66 s on 16 vCPUs (AMD EPYC).", "r²SCAN single point with independent-particle optics (36 atoms, 75 k-points, 274 bands, k·p interpolation between the k-points, spin-polarised): 86 s on 16 vCPUs (AMD EPYC).", "r²SCAN single point with independent-particle optics (36 atoms, 75 k-points, 1 k-point for the optics, 52 empty bands, spin-polarised): 2.4 min on 16 vCPUs (Intel Xeon).", "Together these used 79 vCPU-minutes."]}}